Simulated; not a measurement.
{"formula": "Y2VO4(PO4)", "space_group": "I-4m2", "property": "second-order optical susceptibility", "method": {"name": "r²SCAN perturbation theory to third order, for the electrons at low frequency with the ions held", "program": "The DFT code, with our own scripts for the figures over directions", "known_error": "In our tests on 17 crystals with gaps over 1.5 eV in r²SCAN, a main entry was typically 15% from the one measured with infrared light and at worst 3 times it, in NaNO₂, and small entries were far rougher."}, "notes": ["The response has local fields but no excitons, and keeps r²SCAN's own gap, which is about 3.4 eV on its k-mesh, though a mesh can miss the band edges.", "d is half of χ⁽²⁾, in Voigt's notation with x, y and z along a, b and c. Symmetry, and Kleinman's at low frequency, gives the entries that aren't listed, and all change sign in the inverted crystal.", "A powder's d is Kurtz and Perry's root mean square over orientations, which ignores phase matching. The largest d is a size, without its sign.", "Miller's ratio is the powder's d over the cube of the mean linear susceptibility.", "The remaining notes are on the crystal's structure and ground state.", "In our tests on thirteen oxides of pentavalent V, the gap in r²SCAN was from 13% narrower than the measured one to 30% wider, and more often wider."], "structure": {"cell": {"a": 7.03, "c": 6.154}, "sites": [["Y", "2a", 0, 0, 0], ["Y", "2c", 0, 0.5, 0.25], ["V", "2b", 0, 0, 0.5], ["P", "2d", 0, 0.5, 0.75], ["O", "8i", 0.1846, 0, 0.6786], ["O", "8i", 0.3275, 0, 0.0938]], "relaxed_in": "r²SCAN", "starting_structure": "a calculated one, made by putting other elements into a structure from the Materials Project or the Crystallography Open Database and relaxing it with the learned potential PET-OMat"}, "values": {"powder_d_pm_per_V": 0.96, "largest_d_with_pump_and_harmonic_polarised_alike_pm_per_V": 1.31, "light_polarised_for_that_d": "at θ = 55° from z and φ = 0° from x", "d_pm_per_V": {"d31": 1.14}, "refractive_indices_for_light_polarised": {"across c": 1.829, "along c": 1.991}, "miller_ratio_pm_per_V": 0.058}, "ground_state": {"method": "r²SCAN", "program": "dft", "energy_above_hull_meV_per_atom": 6, "magnetic_order": "none"}, "run_times": {"this_property": ["r²SCAN DFPT Raman tensors and χ⁽²⁾ with their ground state (12 atoms, 3×3×3 k-mesh, further k-points of its own for the field's response): 27 s on 16 vCPUs (AMD EPYC)."]}}